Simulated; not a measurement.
{"formula": "BaAg2ZrS4", "space_group": "I222", "property": "Raman spectrum", "method": {"name": "harmonic modes at Γ, from force constants by displacements in r²SCAN+rVV10, and Born charges and Raman tensors by perturbation theory in r²SCAN, with Placzek's formula for a powder's areas at 532 nm and 300 K, off resonance", "program": "The DFT code, with our own scripts for the modes, their symmetries and their areas", "known_error": "In our tests on 40 insulators, half of 110 measured Raman lines were met within 1.4%, and nine in ten within 7%; the line of largest area was the one that is measured strongest in 8 of 10 crystals (whose spectra we took from memory), and no efficiency was set against a measured one."}, "notes": ["Strongest means of largest area. Widths aren't calculated, and a narrow line may stand taller.", "Only a few kinds of bond are examined in naming a mode's motion, so it may also stretch others.", "Stability away from Γ wasn't calculated.", "The remaining notes are on the crystal's structure and ground state.", "r²SCAN+rVV10 puts Cu's and Ag's filled d levels too high, so such a compound's gap is typically 0.6 to 1.1 eV too narrow, and can close."], "caution": "Some of these results are doubtful; see the notes after them.", "structure": {"cell": {"a": 6.613, "b": 7.245, "c": 8.259}, "sites": [["Ag", "4i", 0, 0, 0.3257], ["Ba", "2b", 0.5, 0, 0], ["Zr", "2d", 0, 0.5, 0], ["S", "8k", 0.1997, 0.3009, 0.1729]], "relaxed_in": "r²SCAN+rVV10", "starting_structure": "a calculated one from the Alexandria database"}, "values": {"lines_allowed_by_symmetry": 21, "strongest_line_cm-1": 354, "strongest_line_percent_of_area": 37, "strongest_line_efficiency_1e-9_per_cm_per_sr": 3300, "total_efficiency_1e-9_per_cm_per_sr": 8900, "lines": [{"frequency_cm-1": 46, "symmetry": "B3", "area_percent_of_strongest": null, "kinetic_energy_and_motion": "Ag 55%, Ba 37%"}, {"frequency_cm-1": 48, "symmetry": "B1", "area_percent_of_strongest": null, "kinetic_energy_and_motion": "Ag 62%, Ba 20%"}, {"frequency_cm-1": 58, "symmetry": "B2", "area_percent_of_strongest": 15, "kinetic_energy_and_motion": "Ag 78%"}, {"frequency_cm-1": 60, "symmetry": "B3", "area_percent_of_strongest": 27, "kinetic_energy_and_motion": "Ag 53%, Ba 24%"}, {"frequency_cm-1": 72, "symmetry": "B2", "area_percent_of_strongest": 4, "kinetic_energy_and_motion": "Ba 53%, Ag 24%, S 18%"}, {"frequency_cm-1": 89, "symmetry": "A", "area_percent_of_strongest": 8, "kinetic_energy_and_motion": "Ag 100%"}, {"frequency_cm-1": 95, "symmetry": "B2", "area_percent_of_strongest": 6, "kinetic_energy_and_motion": "Ag 37%, Zr 37%, S 22%"}, {"frequency_cm-1": 114, "symmetry": "B1", "area_percent_of_strongest": 4, "kinetic_energy_and_motion": "Ba 55%, Zr 24%, S 21%"}, {"frequency_cm-1": 114, "symmetry": "B3", "area_percent_of_strongest": 29, "kinetic_energy_and_motion": "Zr 47%, Ag 29%, S 20%"}, {"frequency_cm-1": 140, "symmetry": "B3", "area_percent_of_strongest": "<1", "kinetic_energy_and_motion": "S 87%"}, {"frequency_cm-1": 148, "symmetry": "B2", "area_percent_of_strongest": 1, "kinetic_energy_and_motion": "S 88%"}, {"frequency_cm-1": 150, "symmetry": "A", "area_percent_of_strongest": 8, "kinetic_energy_and_motion": "S 100%"}, {"frequency_cm-1": 177, "symmetry": "B1", "area_percent_of_strongest": "<1", "kinetic_energy_and_motion": "S 77%, Zr 21%"}, {"frequency_cm-1": 218, "symmetry": "A", "area_percent_of_strongest": 40, "kinetic_energy_and_motion": "S 100%; stretches Ag–S"}, {"frequency_cm-1": 256, "symmetry": "B1", "area_percent_of_strongest": 9, "kinetic_energy_and_motion": "S 100%; stretches Ag–S"}, {"frequency_cm-1": 273, "symmetry": "B3", "area_percent_of_strongest": 7, "kinetic_energy_and_motion": "S 73%, Ag 24%; stretches Ag–S"}, {"frequency_cm-1": 277, "symmetry": "B2", "area_percent_of_strongest": 7, "kinetic_energy_and_motion": "S 73%, Ag 22%; stretches Ag–S"}, {"frequency_cm-1": 350, "symmetry": "B1", "area_percent_of_strongest": 3, "kinetic_energy_and_motion": "S 68%, Zr 32%; stretches Zr–S"}, {"frequency_cm-1": 354, "symmetry": "A", "area_percent_of_strongest": 100, "kinetic_energy_and_motion": "S 100%; stretches Zr–S"}, {"frequency_cm-1": 356, "symmetry": "B3", "area_percent_of_strongest": 2, "kinetic_energy_and_motion": "S 75%, Zr 25%; stretches Zr–S"}, {"frequency_cm-1": 357, "symmetry": "B2", "area_percent_of_strongest": 2, "kinetic_energy_and_motion": "S 69%, Zr 31%; stretches Zr–S"}], "optical_modes_by_where_symmetry_allows_them": {"Raman": "4A", "Raman and infrared": "5B1 + 6B2 + 6B3"}, "mean_electronic_permittivity": 6.52}, "ground_state": {"method": "r²SCAN+rVV10", "program": "dft", "energy_above_hull_meV_per_atom": 71, "magnetic_order": "none"}, "notes_on_the_results": {"notes": ["Its lines under 50 cm⁻¹ aren't counted among the strongest, in the shares or in the efficiencies. They lie close to the laser's own line, and their areas go nearly as the inverse square of an unsure frequency. As calculated, and in percent of the strongest line above 50 cm⁻¹, those areas are 9 at 46 and 12 at 48 cm⁻¹.", "In the vibration at 354 cm⁻¹, with the largest move of an atom taken as 0.1 Å, the first-order changes of length include +0.10 Å for Zr–S (2.42 Å long), −0.05 to −0.01 Å for Ag–S (2.45 to 2.84 Å long, and changing most at 2.84) and −0.05 to 0.00 Å for Ba–S (3.28 to 3.34 Å long, and changing most at 3.28).", "With a least direct gap of only 1.30 eV in r²SCAN+rVV10, the Raman strengths are rough, and in our test a gap of 1.2 eV gave ZnO the wrong strongest line. They grow fast as a gap narrows, so any error in the gap shows in them, and a laser of 2.33 eV that is near the real gap, or above it, gives other strengths, by resonance.", "Polar modes are given at their transverse frequencies, with only the Raman area that is scattered within about 15 cm⁻¹ of those. Their longitudinal and oblique waves scatter at other frequencies, up to 389 cm⁻¹, and are left out of the lines, the total and the shares."]}, "run_times": {"this_property": ["r²SCAN+rVV10 finite-difference Γ-point phonons with their ground state (8 atoms, 5×5×5 k-mesh): 35 s on 16 vCPUs (AMD EPYC).", "r²SCAN DFPT permittivity and Born charges with their ground state (8 atoms, 5×5×5 k-mesh, further k-points of its own for the field's response): 27 s on 16 vCPUs (AMD EPYC).", "r²SCAN DFPT Raman tensors and χ⁽²⁾ with their ground state (8 atoms, 4×4×4 k-mesh, 7×7×7 k-mesh for the density and further k-points of its own for the field's response): 2.0 min on 16 vCPUs (AMD EPYC).", "Together these used 49 vCPU-minutes."]}}